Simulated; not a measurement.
{"formula": "Ca4Ag3Au2", "space_group": "P-3m1", "property": "Mössbauer parameters", "of": {"nucleus": "197Au"}, "method": {"name": "r²SCAN", "program": "dft", "known_error": "Those of linear gold(I) were 11 to 38% too small, and those of square-planar gold(III) up to 1.9 mm/s off, most of all where the measured one is near zero."}, "notes": ["Spin–orbit coupling is left out, which can move the gradients at and beside Au. In our tests it moved some heavy elements' by next to nothing, and Bi's in Bi₂Se₃ by over half.", "The line was fitted to shifts from −1.47 to +2.45 mm/s, so one outside that range may be further off."], "structure": {"cell": {"a": 4.946, "c": 10.16}, "sites": [["Ca", "2c", 0, 0, 0.3307], ["Ca", "2d", "1/3", "2/3", 0.1101], ["Ag", "1a", 0, 0, 0], ["Ag", "2d", "1/3", "2/3", 0.5135], ["Au", "2d", "1/3", "2/3", 0.8035]], "relaxed_in": "r²SCAN", "starting_structure": "a calculated one from the Alexandria database"}, "values": {"sites": {"Au": {"isomer_shift_mm_per_s": null, "quadrupole_splitting_mm_per_s": -1.46, "Vzz_1e21_V_per_m2": -13.8, "asymmetry": 0, "Vzz_axis": "along c (along its bonds to Ag and Ca)"}}}, "ground_state": {"method": "r²SCAN", "program": "dft", "energy_above_hull_meV_per_atom": 58, "magnetic_order": "none"}, "notes_on_the_results": {"notes": ["The parameters are for atoms at rest. Velocities are for the γ ray of 77.3 keV. The splitting has the sign of eQVzz, for the ground level's tabulated quadrupole moment Q of +547 mb (Stone, IAEA, INDC(NDS)-0833, 2021).", "At Au the isomer shift comes out as +6.85 mm/s.", "By Löwdin's projections in the DFT code, Au's d orbitals hold 9.70 electrons, and dxy + dx²−y² − (dxz + dyz)/2 − dz² is −0.01, with z along the axis of Vzz. These counts move charge from anions to cations, so they compare only between sites with like neighbours, and to about 0.03 electron. A positive imbalance makes Vzz more positive, but uneven p orbitals, which aren't counted, often outweigh it.", "The isomer shift is against a source in Pt, from the density at the nucleus by a straight line that is fitted to the measured shifts of 12 sites. It misses those by nearly a fifth of their range, so the shift isn't given as a value."]}, "run_times": {"this_property": ["r²SCAN single point with electric field gradients (9 atoms, 2,312 k-points): 1.7 min on 4 vCPUs (Intel Xeon).", "r²SCAN single point with electric field gradients on a coarser k-mesh as a check (9 atoms, 1,125 k-points): 94 s on 4 vCPUs (Intel Xeon).", "r²SCAN single point (9 atoms, 500 k-points): 28 s on 4 vCPUs (AMD EPYC).", "Together these used 15 vCPU-minutes."]}}